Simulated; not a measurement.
{"material": "amorphous Al₀.₆Be₀.₄O₁.₃ on 4H-SiC", "family": "amorphous insulators on GaN and silicon carbide", "design": {"channel": "4H-SiC", "host": "Al", "guest": "Be", "share": 0.4, "nitrogen": 0}, "what": "one cell of amorphous Al₀.₆Be₀.₄O₁.₃", "formula": "Al34Be23O74", "method": "Quenched from the melt with the learned potential PET-MAD, which also gave the vibrations, and relaxed with its cell in r²SCAN (our DFT code). The gap with vibrations is from one snapshot, so its difference from the gap at rest is noisy. A gap is at Γ. It passes over one filled level for every 20 anions, and up to as many empty ones that are spread over fewer than ten atoms. The optical permittivity is from r²SCAN in VASP.", "check_against_measurements": {"summary": "Barriers for holes were compared with 18 photoemission values from three groups, mostly of simple oxides on GaN. A change of insulator within one group's values was 0.63 eV off, against 1.03 eV for predicting no change, but among the metal oxides alone it was hardly better than predicting no change. Barriers for electrons failed the same check (1.6 eV off, no better than no change), and oxynitrides, the interface's own dipole and the other properties are unchecked.", "properties": {"barrier for holes": {"bar": "missed, with an error in a change of 0.63 eV, where 0.5 was allowed and predicting no change gives 1.03", "least_change_taken_as_resolved": "0.65 eV"}}, "failed": {"barrier for electrons": "an error in a change of 1.63 eV, against a bar of 0.50 and 1.60 for predicting no change"}}, "known_limit": "Against 12 measured cases on GaN and SiC, ten of this method's conduction edges were within about 0.8 eV, as often high as low. MgO's was about 3 eV too low, and that of an oxide of Al and Ti 1.5 eV too high. So a change in the barrier for electrons between insulators was no better than predicting none.", "caveats": ["By our own rule, a cell is partly crystallised if its cations' strongest Bragg peak is over half a perfect crystal's. Glassy ones have 0.15 to 0.4 of it, and some lie between.", "The hybrid's gaps of these glasses can miss those of real films by about 2 eV either way. Silica's is 9.9 eV against a measured 8.9 (Afanas'ev and Stesmans, 2000), and MgO's barriers on GaN are 2.3 eV for holes and 0.1 for electrons, against a measured 1.2 and 2.8 (Supardan and colleagues, 2019)."], "quench_ps": 14.1, "partly_crystallised": false, "density_g_cm3": 2.647, "optical_permittivity_zz": 2.61, "gap_ev": {"r2scan": 4.324, "hse06": 5.403, "dielectric_dependent_pbe0": 7.47, "dielectric_dependent_pbe0_with_vibrations": 7.214}, "cations": {"Al": {"anions_around": 4.324, "median_bond_angstrom": 1.797}, "Be": {"anions_around": 3.391, "median_bond_angstrom": 1.583}}, "largest_force_left_ev_angstrom": 0.04, "structure_from_learned_potential": {"lattice_angstrom": [[11.304, 0.0, 0.0], [0.0, 11.304, 0.0], [0.0, 0.0, 11.304]], "sites_fractional": [["O", 0.7787, 0.0205, 0.4917], ["Al", 0.3237, 0.0504, 0.7652], ["Al", 0.2874, 0.7793, 0.4341], ["Be", 0.7339, 0.7545, 0.1733], ["O", 0.3658, 0.1417, 0.5462], ["O", 0.9499, 0.7027, 0.8806], ["O", 0.5813, 0.587, 0.8242], ["O", 0.2733, 0.6877, 0.3203], ["Al", 0.7136, 0.1896, 0.0383], ["O", 0.3042, 0.9675, 0.8981], ["Al", 0.8403, 0.7197, 0.4015], ["O", 0.9291, 0.5411, 0.0841], ["O", 0.8896, 0.5357, 0.7234], ["Be", 0.5398, 0.845, 0.1717], ["O", 0.5545, 0.9728, 0.5356], ["O", 0.7842, 0.3237, 0.703], ["O", 0.9437, 0.829, 0.3548], ["Be", 0.9492, 0.5775, 0.5917], ["Al", 0.8175, 0.4439, 0.1506], ["O", 0.0521, 0.6734, 0.645], ["O", 0.1831, 0.4657, 0.6466], ["O", 0.4142, 0.285, 0.3904], ["Be", 0.1575, 0.3753, 0.1986], ["O", 0.5953, 0.1191, 0.1251], ["O", 0.5442, 0.0905, 0.3534], ["Al", 0.3776, 0.8525, 0.9856], ["O", 0.9039, 0.8758, 0.6377], ["O", 0.4823, 0.0794, 0.7688], ["Al", 0.2928, 0.6316, 0.9327], ["Al", 0.2832, 0.572, 0.6541], ["Al", 0.056, 0.9281, 0.3879], ["Be", 0.6404, 0.582, 0.3034], ["O", 0.2072, 0.1405, 0.7339], ["Be", 0.3632, 0.787, 0.6901], ["Be", 0.6553, 0.3049, 0.6638], ["O", 0.6935, 0.9541, 0.7363], ["Al", 0.7804, 0.0576, 0.8165], ["Al", 0.489, 0.4662, 0.7844], ["O", 0.1357, 0.5726, 0.9086], ["Al", 0.2881, 0.0028, 0.5186], ["O", 0.013, 0.1465, 0.3024], ["O", 0.5574, 0.8622, 0.3065], ["Al", 0.1618, 0.8949, 0.9124], ["Al", 0.4843, 0.6002, 0.5285], ["Be", 0.9645, 0.733, 0.2379], ["O", 0.4425, 0.7158, 0.9556], ["O", 0.4244, 0.501, 0.641], ["Be", 0.4622, 0.0562, 0.1333], ["O", 0.0154, 0.3026, 0.7032], ["Al", 0.3794, 0.2607, 0.237], ["O", 0.1096, 0.8439, 0.777], ["O", 0.352, 0.1168, 0.1859], ["O", 0.1331, 0.9476, 0.2512], ["Al", 0.5009, 0.1771, 0.476], ["O", 0.749, 0.182, 0.2995], ["Al", 0.8923, 0.2127, 0.234], ["Be", 0.6134, 0.7564, 0.3749], ["Al", 0.0419, 0.1679, 0.4514], ["Al", 0.5907, 0.6533, 0.9787], ["Al", 0.5414, 0.9486, 0.6902], ["O", 0.7021, 0.7983, 0.4845], ["Be", 0.7262, 0.691, 0.582], ["O", 0.6098, 0.6249, 0.6056], ["O", 0.7178, 0.698, 0.2974], ["O", 0.3648, 0.9133, 0.4179], ["O", 0.9144, 0.3693, 0.2528], ["O", 0.1333, 0.3651, 0.0631], ["O", 0.9992, 0.4725, 0.5035], ["O", 0.9282, 0.618, 0.3123], ["Al", 0.1746, 0.1058, 0.236], ["Be", 0.6814, 0.9311, 0.5015], ["O", 0.4984, 0.8011, 0.7247], ["O", 0.7378, 0.7357, 0.7254], ["Be", 0.1021, 0.8678, 0.142], ["O", 0.8622, 0.1567, 0.0912], ["Al", 0.1966, 0.6259, 0.2075], ["O", 0.065, 0.9319, 0.0244], ["O", 0.4534, 0.9243, 0.0985], ["O", 0.4553, 0.3567, 0.1455], ["O", 0.8421, 0.6407, 0.5318], ["O", 0.2239, 0.2761, 0.2696], ["O", 0.8695, 0.0952, 0.6918], ["O", 0.5528, 0.3192, 0.7581], ["O", 0.8629, 0.7735, 0.1411], ["O", 0.8932, 0.2313, 0.4884], ["Al", 0.9062, 0.396, 0.7784], ["O", 0.538, 0.6227, 0.3852], ["Be", 0.5918, 0.689, 0.7285], ["O", 0.1564, 0.8578, 0.5007], ["Al", 0.8901, 0.6818, 0.0235], ["Al", 0.9811, 0.0709, 0.005], ["O", 0.3268, 0.93, 0.6583], ["O", 0.6355, 0.2342, 0.5408], ["O", 0.7142, 0.3424, 0.0757], ["Al", 0.053, 0.8293, 0.6298], ["O", 0.377, 0.479, 0.8973], ["O", 0.1349, 0.2851, 0.5002], ["O", 0.0103, 0.0252, 0.5085], ["O", 0.2915, 0.5692, 0.0919], ["O", 0.8684, 0.0033, 0.9224], ["Be", 0.8898, 0.0022, 0.5799], ["Al", 0.2711, 0.237, 0.4469], ["Al", 0.7541, 0.1661, 0.4533], ["O", 0.0852, 0.7317, 0.1669], ["Be", 0.1087, 0.2379, 0.0142], ["O", 0.1275, 0.4915, 0.2624], ["Al", 0.088, 0.679, 0.8], ["Al", 0.4084, 0.4738, 0.0529], ["Al", 0.82, 0.6398, 0.8132], ["O", 0.1044, 0.1385, 0.1017], ["O", 0.7526, 0.6416, 0.955], ["O", 0.6212, 0.7625, 0.1002], ["Be", 0.6317, 0.1248, 0.2556], ["Al", 0.9928, 0.4843, 0.3477], ["O", 0.2021, 0.0938, 0.4096], ["O", 0.2795, 0.6813, 0.7686], ["Al", 0.8928, 0.2334, 0.6404], ["O", 0.0521, 0.1794, 0.9038], ["Be", 0.6048, 0.4202, 0.1326], ["Be", 0.0997, 0.2038, 0.7795], ["Be", 0.7883, 0.8583, 0.7062], ["O", 0.6767, 0.1591, 0.8853], ["Al", 0.0437, 0.4729, 0.9914], ["Be", 0.4976, 0.9529, 0.3937], ["O", 0.2368, 0.7787, 0.9868], ["O", 0.3502, 0.6942, 0.5558], ["Be", 0.0951, 0.3976, 0.5755], ["Be", 0.5604, 0.1877, 0.8119], ["O", 0.553, 0.5256, 0.0582], ["O", 0.6867, 0.479, 0.2346], ["O", 0.935, 0.3926, 0.9223]]}, "structure_after_r2scan": {"lattice_angstrom": [[11.108, -0.095, 0.089], [-0.095, 11.422, -0.019], [0.089, -0.019, 11.418]], "sites_fractional": [["O", 0.7787, 0.02, 0.4938], ["Al", 0.3221, 0.0487, 0.7652], ["Al", 0.287, 0.7794, 0.4374], ["Be", 0.7341, 0.7518, 0.174], ["O", 0.3663, 0.1432, 0.5433], ["O", 0.9533, 0.7016, 0.8802], ["O", 0.5822, 0.5879, 0.8238], ["O", 0.2707, 0.6874, 0.3256], ["Al", 0.7129, 0.1915, 0.0383], ["O", 0.3064, 0.968, 0.899], ["Al", 0.8408, 0.7161, 0.4019], ["O", 0.9286, 0.5397, 0.0829], ["O", 0.8892, 0.5355, 0.7239], ["Be", 0.5389, 0.8441, 0.1739], ["O", 0.5555, 0.9598, 0.5365], ["O", 0.7829, 0.3247, 0.701], ["O", 0.9444, 0.8255, 0.353], ["Be", 0.952, 0.5777, 0.5926], ["Al", 0.8158, 0.4432, 0.1521], ["O", 0.0563, 0.674, 0.6476], ["O", 0.1806, 0.4658, 0.6441], ["O", 0.4166, 0.284, 0.3835], ["Be", 0.1566, 0.3757, 0.1971], ["O", 0.5949, 0.1182, 0.1287], ["O", 0.5475, 0.0872, 0.3589], ["Al", 0.3784, 0.8527, 0.9845], ["O", 0.9059, 0.8801, 0.64], ["O", 0.4829, 0.0816, 0.7651], ["Al", 0.2932, 0.6318, 0.9339], ["Al", 0.2803, 0.5735, 0.6546], ["Al", 0.0559, 0.9263, 0.3888], ["Be", 0.6368, 0.581, 0.3036], ["O", 0.2017, 0.1316, 0.7302], ["Be", 0.3624, 0.788, 0.6907], ["Be", 0.6529, 0.3073, 0.6613], ["O", 0.6923, 0.9537, 0.7406], ["Al", 0.7793, 0.0596, 0.8175], ["Al", 0.488, 0.4675, 0.7842], ["O", 0.1361, 0.5704, 0.9084], ["Al", 0.2866, 0.0043, 0.5192], ["O", 0.0137, 0.1515, 0.2996], ["O", 0.5592, 0.8609, 0.3079], ["Al", 0.16, 0.8948, 0.9133], ["Al", 0.4847, 0.6022, 0.5315], ["Be", 0.9658, 0.7302, 0.2375], ["O", 0.4434, 0.7172, 0.9554], ["O", 0.4232, 0.5037, 0.6432], ["Be", 0.461, 0.0533, 0.1347], ["O", 0.0155, 0.3007, 0.7056], ["Al", 0.3788, 0.2606, 0.2321], ["O", 0.112, 0.8447, 0.7779], ["O", 0.3511, 0.1159, 0.1865], ["O", 0.1303, 0.9504, 0.251], ["Al", 0.5009, 0.1829, 0.471], ["O", 0.751, 0.1798, 0.3012], ["Al", 0.8931, 0.2143, 0.2317], ["Be", 0.6141, 0.7552, 0.3747], ["Al", 0.0411, 0.1684, 0.4476], ["Al", 0.5908, 0.6544, 0.9795], ["Al", 0.5393, 0.9475, 0.6899], ["O", 0.7069, 0.7951, 0.482], ["Be", 0.7303, 0.6934, 0.5844], ["O", 0.6111, 0.6282, 0.6073], ["O", 0.7175, 0.6956, 0.2968], ["O", 0.3631, 0.914, 0.4192], ["O", 0.9126, 0.3701, 0.2524], ["O", 0.1321, 0.3653, 0.0628], ["O", 0.9994, 0.4733, 0.5016], ["O", 0.9282, 0.6155, 0.3119], ["Al", 0.1728, 0.1074, 0.2344], ["Be", 0.6842, 0.9256, 0.5015], ["O", 0.4975, 0.8005, 0.7275], ["O", 0.741, 0.7372, 0.7272], ["Be", 0.1008, 0.8695, 0.1435], ["O", 0.8623, 0.1591, 0.0906], ["Al", 0.198, 0.6269, 0.2102], ["O", 0.0632, 0.9321, 0.0265], ["O", 0.452, 0.922, 0.1006], ["O", 0.4531, 0.3562, 0.1386], ["O", 0.8469, 0.6424, 0.5332], ["O", 0.2227, 0.2775, 0.2656], ["O", 0.869, 0.097, 0.6918], ["O", 0.5498, 0.3208, 0.7577], ["O", 0.8657, 0.7689, 0.1403], ["O", 0.8935, 0.2305, 0.4897], ["Al", 0.9062, 0.3966, 0.7774], ["O", 0.5353, 0.622, 0.3882], ["Be", 0.5915, 0.6905, 0.7303], ["O", 0.1545, 0.859, 0.503], ["Al", 0.8928, 0.6791, 0.0226], ["Al", 0.982, 0.0719, 0.0048], ["O", 0.3298, 0.9309, 0.6576], ["O", 0.6351, 0.2351, 0.5396], ["O", 0.7122, 0.3422, 0.0771], ["Al", 0.0538, 0.828, 0.6341], ["O", 0.375, 0.4808, 0.8983], ["O", 0.1355, 0.286, 0.4973], ["O", 0.0098, 0.0271, 0.5034], ["O", 0.2921, 0.5725, 0.0925], ["O", 0.8677, 0.0065, 0.9215], ["Be", 0.8909, 0.0044, 0.5808], ["Al", 0.2724, 0.2355, 0.4443], ["Al", 0.7539, 0.1627, 0.4533], ["O", 0.0898, 0.7333, 0.1686], ["Be", 0.1105, 0.2385, 0.0146], ["O", 0.1287, 0.4911, 0.2615], ["Al", 0.0948, 0.6795, 0.8014], ["Al", 0.4058, 0.4742, 0.0512], ["Al", 0.8201, 0.6397, 0.8135], ["O", 0.107, 0.1385, 0.0993], ["O", 0.7529, 0.6434, 0.955], ["O", 0.62, 0.761, 0.1031], ["Be", 0.6332, 0.1217, 0.2575], ["Al", 0.9921, 0.484, 0.3473], ["O", 0.2036, 0.0952, 0.4068], ["O", 0.2766, 0.6802, 0.7695], ["Al", 0.8923, 0.2341, 0.6401], ["O", 0.0548, 0.1814, 0.9047], ["Be", 0.6012, 0.4207, 0.13], ["Be", 0.0977, 0.202, 0.7782], ["Be", 0.7898, 0.8608, 0.7122], ["O", 0.6748, 0.1614, 0.8868], ["Al", 0.0429, 0.47, 0.9898], ["Be", 0.5, 0.9503, 0.3984], ["O", 0.2347, 0.7781, 0.9814], ["O", 0.3491, 0.6954, 0.558], ["Be", 0.0966, 0.3994, 0.5683], ["Be", 0.5591, 0.1902, 0.8118], ["O", 0.5531, 0.5261, 0.0566], ["O", 0.6818, 0.4787, 0.2341], ["O", 0.9323, 0.3922, 0.9201]]}, "run_times": ["r²SCAN and HSE06 on the channel's crystal in our DFT code (8 atoms): 8 s on 16 vCPUs (Intel Xeon).", "melt, quench and vibrations of the glass with PET-MAD, 6 runs (131 atoms): 3,506 to 3,653 s each on 4 vCPUs (AMD EPYC).", "r²SCAN relaxation of the glass in our DFT code, 6 runs (131 atoms): 141 to 347 s each on 16 vCPUs (AMD EPYC, Intel Xeon).", "levels of the glass in our DFT code, once with HSE06 and twice with dielectric-dependent PBE0, 6 runs (131 atoms): 194 to 247 s each on 16 vCPUs (AMD EPYC, Intel Xeon).", "melt and quench of the insulator on the channel with PET-MAD, 10 runs (302 atoms): 880 to 2,530 s each on 16 vCPUs (AMD EPYC, Intel Xeon).", "r²SCAN relaxation of the stack in our DFT code, 10 runs (398 atoms): 113 to 286 s each on 16 vCPUs (AMD EPYC, Intel Xeon)."]}